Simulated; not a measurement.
{"material": "Ba₀.₅Sr₀.₅Sn₀.₅Ti₀.₅O₃/Ba₀.₅Sr₀.₅Hf₀.₇₅Ti₀.₂₅O₃ on Ba₀.₅Sr₀.₅Sn₀.₅Ti₀.₅O₃(001)", "family": "junctions of perovskite oxides", "design": {"substrate": "Ba0.5Sr0.5Sn0.5Ti0.5O3", "face": "001", "first": "Ba0.5Sr0.5Sn0.5Ti0.5O3", "second": "Ba0.5Sr0.5Hf0.75Ti0.25O3"}, "junction": "Ba₀.₅Sr₀.₅Sn₀.₅Ti₀.₅O₃/Ba₀.₅Sr₀.₅Hf₀.₇₅Ti₀.₂₅O₃ on Ba₀.₅Sr₀.₅Sn₀.₅Ti₀.₅O₃(001)", "structure": "perovskite", "substrate": "Ba₀.₅Sr₀.₅Sn₀.₅Ti₀.₅O₃", "face": "(001)", "method": {"program": "dft", "version": "0.2.0 for most permittivities and relaxations of superlattices", "settings": "PAW at 520 eV. Each layer is relaxed in r²SCAN as a strained bulk crystal. Its band edges are those of a dielectric-dependent hybrid, which is PBE0 with its share of exact exchange set once to the inverse of the layer's electronic permittivity in r²SCAN. r²SCAN adds the shifts from a finer k-mesh and from spin–orbit coupling. The potentials at the atoms of an r²SCAN superlattice line up the two layers, whose middles are held while the interfaces relax, and the barriers are the mean of its two interfaces'."}, "check_against_measurements": {"summary": "The barrier for holes was compared with five measured junctions (Schafranek et al., 2011; Treske et al., 2015; Baniecki et al., 2017; Kim et al., 2019; Hoffmann et al., 2026), which are too few for a verdict. Two of the five are photoemission values that their authors think 0.3 and 0.4 eV too small, and two more junctions were left out since laboratories disagree. Its mean error was 0.58 eV in a value, more than the measured values' mean size of 0.34 eV, and 0.43 eV in a change between two junctions, which beats predicting no change (0.73 eV) only through one of the five. Two barriers calculated as 1.1 eV were measured as 0.16 and 0.30 eV, and one calculated as −0.54 eV as 0.15 eV. HSE06, which hadn't been chosen beforehand, did better on the same five, with 0.37 eV in a value and 0.16 eV in a change. The barrier for electrons did worse than predicting no change, with a mean error of 1.2 eV on six junctions, whose values were derived from valence offsets and gaps, or from tunnelling fits that their authors call underestimates (Kim et al., 2017 and 2019; Cho et al., 2021). Alloys and the gaps are unchecked.", "properties": {"barrier for holes": {"bar": "missed, with too few cases, an error in a change of 0.43 eV, against a bar of 0.35 and 0.73 for predicting no change, and an error in a value of 0.58 eV, against a bar of 0.17", "least_change_taken_as_resolved": "0.75 eV"}}, "failed": {"barrier for electrons": "an error in a change of 0.83 eV, against a bar of 0.13 and 0.27 for predicting no change"}}, "warnings": "An alloy is one small ordered cell, the interfaces are undoped, and the atoms don't vibrate. Whether a layer could be grown, or would relax its strain, separate or take another structure, is untested. Each bulk layer keeps a centre of inversion, so a ferroelectric is calculated unpolarised. The superlattice's free planes can polarise. In five junctions with a titanate, barring their moves in the plane changed the r²SCAN line-up by up to 0.05 eV. Relaxed in the DFT code's r²SCAN, eleven alloys' lattice constants lay from 0.1% below to 0.8% above the interpolated ones, so an alloy's strains can be out by that much. Two B cations in equal amounts are in rock-salt order, whose gap may be far from a random alloy's. The layers share an AO plane at one interface and a BO₂ plane at the other, and the barriers are the mean of the two. Those planes leave no charge even where the cations' valences differ, so any electron gas is left out.", "definitions": "The barrier for electrons is the second layer's conduction edge less the first's, and that for holes is the first's valence edge less the second's. Of the four methods, the last is the result, and the only one that the check against measurements speaks of. The substrate only sets the lattice in the plane. Strain is positive under tension, against a lattice that in an alloy is interpolated linearly between calculated ones.", "barriers_from_the_first_layer_into_the_second_eV": {"r²SCAN": {"electrons": -0.471, "holes": 0.111}, "HSE06": {"electrons": -0.54, "holes": 0.069}, "dielectric-dependent hybrid": {"electrons": -0.519, "holes": 0.113}, "that hybrid with spin–orbit coupling": {"electrons": -0.523, "holes": 0.093}}, "calculated_alignment": "between straddling and staggered, as one barrier is under 0.1 eV", "layers": [{"material": "Ba₀.₅Sr₀.₅Sn₀.₅Ti₀.₅O₃", "is_an_ordered_model_of_an_alloy": true, "strains_along_the_cell_vectors_in_the_plane_percent": [0.0, 0.0], "principal_strains_in_the_plane_percent": [0.0, 0.0], "strain_along_the_growth_percent": 0.09, "mean_bonds_A": {"Sn–O": 2.056, "Ti–O": 1.965}, "mean_B_O_B_angles_degrees": {"in the plane": 178.2, "across the plane": 180.0}, "electronic_permittivity_r2scan": 4.69, "share_of_exact_exchange": 0.213, "orbitals_of_the_edges_r2scan": {"valence": {"O 2p": 1.0}, "conduction": {"O 2p": 0.109, "Ti 3d": 0.845, "Ba 5s": 0.005, "Ba 6s": 0.04}}, "gap_eV": {"r²SCAN": 3.468, "HSE06": 4.702, "dielectric-dependent hybrid": 5.096, "that hybrid with spin–orbit coupling": 5.092}, "structure_before_relaxing_A": {"symbols": ["O", "O", "O", "O", "O", "O", "O", "O", "O", "O", "O", "O", "Sn", "Ti", "Ti", "Sn", "Ba", "Sr", "Ba", "Sr"], "cell": [[5.684, 0.0, 0.0], [0.0, 5.684, 0.0], [0.0, 0.0, 8.039]], "positions": [[1.2789, 1.5631, -0.20096], [4.1209, 1.2789, 0.20096], [1.5631, 4.4051, -0.20096], [4.4051, 4.1209, 0.20096], [0.284222, 0.0, 2.00975], [2.557778, 2.842, 2.00975], [1.2789, 1.5631, 4.22046], [4.1209, 1.2789, 3.81854], [1.5631, 4.4051, 4.22046], [4.4051, 4.1209, 3.81854], [-0.284222, 0.0, 6.02925], [3.126222, 2.842, 6.02925], [0.0, 0.0, 0.0], [2.842, 2.842, 0.0], [0.0, 0.0, 4.0195], [2.842, 2.842, 4.0195], [2.842, 0.0, 2.00975], [0.0, 2.842, 2.00975], [2.842, 0.0, 6.02925], [0.0, 2.842, 6.02925]]}, "structure_after_relaxing_A": {"symbols": ["O", "O", "O", "O", "O", "O", "O", "O", "O", "O", "O", "O", "Sn", "Ti", "Ti", "Sn", "Ba", "Sr", "Ba", "Sr"], "cell": [[5.684, 0.0, 0.0], [0.0, 5.684, 0.0], [-2.8e-05, -1e-05, 8.046406]], "positions": [[1.430958, 1.475086, 8.045605], [4.254294, 1.476416, -2.1e-05], [1.429678, 4.207575, 8.046428], [4.253014, 4.208904, 0.000801], [0.000413, 0.000728, 2.057187], [2.841386, 2.841557, 1.966062], [1.366764, 1.411129, 4.024037], [4.318333, 1.412212, 4.023255], [1.365639, 4.271778, 4.023152], [4.317208, 4.272862, 4.02237], [5.683559, -0.000737, 5.98922], [2.842585, 2.842433, 6.080345], [0.0, -0.0, -0.0], [2.842, 2.842, -0.0], [-1.4e-05, -5e-06, 4.023203], [2.841986, 2.841995, 4.023203], [2.842141, -0.000728, 2.011407], [6.7e-05, 2.841776, 2.01136], [2.841831, 0.000718, 6.034999], [-9.5e-05, 2.842215, 6.035046]]}}, {"material": "Ba₀.₅Sr₀.₅Hf₀.₇₅Ti₀.₂₅O₃", "is_an_ordered_model_of_an_alloy": true, "strains_along_the_cell_vectors_in_the_plane_percent": [-1.64, -1.64], "principal_strains_in_the_plane_percent": [-1.64, -1.64], "strain_along_the_growth_percent": 1.57, "mean_bonds_A": {"Hf–O": 2.068, "Ti–O": 1.977}, "mean_B_O_B_angles_degrees": {"in the plane": 165.8, "across the plane": 179.9}, "electronic_permittivity_r2scan": 4.56, "share_of_exact_exchange": 0.219, "orbitals_of_the_edges_r2scan": {"valence": {"O 2p": 0.995}, "conduction": {"O 2p": 0.017, "Hf 5d": 0.235, "Ti 3d": 0.745}}, "gap_eV": {"r²SCAN": 3.108, "HSE06": 4.231, "dielectric-dependent hybrid": 4.69, "that hybrid with spin–orbit coupling": 4.663}, "structure_before_relaxing_A": {"symbols": ["O", "O", "O", "O", "O", "O", "O", "O", "O", "O", "O", "O", "Hf", "Hf", "Hf", "Ti", "Ba", "Sr", "Ba", "Sr"], "cell": [[5.684, 0.0, 0.0], [0.0, 5.684, 0.0], [0.0, 0.0, 8.254688]], "positions": [[1.2789, 1.5631, -0.206361], [4.1209, 1.2789, 0.206361], [1.5631, 4.4051, -0.206361], [4.4051, 4.1209, 0.206361], [0.284209, 0.0, 2.063672], [2.557791, 2.842, 2.063672], [1.2789, 1.5631, 4.333705], [4.1209, 1.2789, 3.920983], [1.5631, 4.4051, 4.333705], [4.4051, 4.1209, 3.920983], [-0.284209, 0.0, 6.191016], [3.126209, 2.842, 6.191016], [0.0, 0.0, 0.0], [2.842, 2.842, 0.0], [0.0, 0.0, 4.127344], [2.842, 2.842, 4.127344], [2.842, 0.0, 2.063672], [0.0, 2.842, 2.063672], [2.842, 0.0, 6.191016], [0.0, 2.842, 6.191016]]}, "structure_after_relaxing_A": {"symbols": ["O", "O", "O", "O", "O", "O", "O", "O", "O", "O", "O", "O", "Hf", "Hf", "Hf", "Ti", "Ba", "Sr", "Ba", "Sr"], "cell": [[5.684, 0.0, 0.0], [0.0, 5.684, 0.0], [-0.000251, 0.000137, 8.301672]], "positions": [[1.123294, 1.720742, 8.302944], [3.997926, 1.158102, 0.000517], [1.685824, 4.526035, 8.301154], [4.560455, 3.963395, -0.001272], [-0.00042, -0.001488, 2.08534], [2.842568, 2.843017, 2.133853], [1.512625, 1.408731, 4.14978], [4.318978, 1.554872, 4.150337], [1.364771, 4.129266, 4.151335], [4.171124, 4.275406, 4.151891], [5.684169, 0.001625, 6.216332], [2.841182, 2.84112, 6.167818], [-0.0, -0.0, -0.0], [2.842, 2.842, -0.0], [-0.000125, 6.9e-05, 4.150836], [2.841875, 2.842069, 4.150836], [2.841801, 0.000165, 2.138421], [-0.000222, 2.842493, 2.137555], [2.841948, -2.8e-05, 6.163251], [-2.9e-05, 2.841645, 6.164116]]}}], "superlattice": {"thicknesses_A": {"Ba₀.₅Sr₀.₅Hf₀.₇₅Ti₀.₂₅O₃": 22.8, "Ba₀.₅Sr₀.₅Sn₀.₅Ti₀.₅O₃": 26.2}, "atoms_held": [1, 3, 6, 8, 11, 14, 17, 20, 23, 26, 29, 31, 34, 36, 39, 42, 45, 48, 51, 53, 56, 59, 63, 66, 70, 73, 76, 79, 82, 85, 89, 92, 95, 98, 102, 105, 108, 111, 115, 118], "structure_before_relaxing_A": {"symbols": ["O", "O", "O", "O", "O", "O", "O", "O", "O", "O", "O", "O", "O", "O", "O", "O", "O", "O", "O", "O", "O", "O", "O", "O", "O", "O", "O", "O", "O", "O", "O", "O", "O", "Hf", "Hf", "Hf", "Hf", "Hf", "Hf", "Hf", "Hf", "Ti", "Ti", "Ti", "Ba", "Ba", "Ba", "Sr", "Sr", "Sr", "Ba", "Ba", "Sr", "Sr", "Sr", "O", "O", "O", "O", "O", "O", "O", "O", "O", "O", "O", "O", "O", "O", "O", "O", "O", "O", "O", "O", "O", "O", "O", "O", "O", "O", "O", "O", "O", "O", "O", "O", "O", "O", "O", "O", "O", "O", "O", "Sn", "Sn", "Sn", "Ti", "Ti", "Ti", "Ti", "Ti", "Ti", "Ti", "Sn", "Sn", "Sn", "Ba", "Ba", "Ba", "Sr", "Sr", "Sr", "Ba", "Ba", "Ba", "Ba", "Sr", "Sr", "Sr"], "cell": [[5.684, 0.0, 0.0], [0.0, 5.684, 0.0], [-0.000781, 0.000344, 48.980418]], "positions": [[1.123545, 1.720605, 0.001272], [1.123294, 1.720742, 8.302944], [1.123043, 1.720879, 16.604616], [3.997675, 1.158239, 8.302189], [3.997424, 1.158376, 16.603861], [1.685294, 4.526242, 48.9799], [1.685824, 4.526035, 8.301154], [1.685573, 4.526172, 16.602826], [4.560204, 3.963532, 8.3004], [4.559953, 3.963669, 16.602072], [5.68358, 5.682512, 2.08534], [5.683329, 5.682649, 10.387012], [5.683078, 5.682786, 18.688684], [2.842568, 2.843017, 2.133853], [2.842317, 2.843154, 10.435525], [2.842066, 2.843291, 18.737197], [1.512625, 1.408731, 4.14978], [1.512374, 1.408868, 12.451452], [1.512123, 1.409005, 20.753124], [4.318978, 1.554872, 4.150337], [4.318727, 1.555009, 12.452009], [4.318476, 1.555146, 20.753681], [1.364771, 4.129266, 4.151335], [1.36452, 4.129403, 12.453007], [1.364269, 4.12954, 20.754679], [4.171124, 4.275406, 4.151891], [4.170873, 4.275543, 12.453563], [4.170622, 4.27568, 20.755235], [0.000169, 0.001625, 6.216332], [-8.2e-05, 0.001762, 14.518004], [2.841182, 2.84112, 6.167818], [2.840931, 2.841257, 14.46949], [2.84068, 2.841394, 22.771162], [-0.0, -0.0, 0.0], [5.683749, 0.000137, 8.301672], [5.683498, 0.000274, 16.603344], [2.841749, 2.842137, 8.301672], [2.841498, 2.842274, 16.603344], [5.683875, 6.9e-05, 4.150836], [5.683624, 0.000206, 12.452508], [5.683373, 0.000343, 20.75418], [2.841875, 2.842069, 4.150836], [2.841624, 2.842206, 12.452508], [2.841373, 2.842343, 20.75418], [2.841801, 0.000165, 2.138421], [2.84155, 0.000302, 10.440093], [2.841299, 0.000439, 18.741765], [5.683778, 2.842493, 2.137555], [5.683527, 2.84263, 10.439227], [5.683276, 2.842767, 18.740899], [2.841948, 5.683972, 6.163251], [2.841697, 0.000109, 14.464923], [-2.9e-05, 2.841645, 6.164116], [5.68372, 2.841782, 14.465788], [5.683469, 2.841919, 22.76746], [1.430289, 1.47547, 24.840398], [1.430261, 1.47546, 32.886804], [1.430233, 1.47545, 40.93321], [4.253597, 1.47679, 24.841178], [4.253569, 1.47678, 32.887584], [4.253541, 1.47677, 40.93399], [4.253513, 1.47676, 48.980396], [1.429009, 4.207959, 24.841221], [1.428981, 4.207949, 32.887627], [1.428953, 4.207939, 40.934033], [4.252317, 4.209278, 24.842], [4.252289, 4.209268, 32.888406], [4.252261, 4.209258, 40.934812], [4.253014, 4.208904, 0.000801], [-0.000284, 0.001102, 26.898386], [-0.000312, 0.001092, 34.944792], [-0.00034, 0.001082, 42.991198], [2.840689, 2.841931, 26.807261], [2.840661, 2.841921, 34.853667], [2.840633, 2.841911, 42.900073], [1.366067, 1.411503, 28.865236], [1.366039, 1.411493, 36.911642], [1.366011, 1.411483, 44.958048], [4.317636, 1.412586, 28.864454], [4.317608, 1.412576, 36.91086], [4.31758, 1.412566, 44.957266], [1.364942, 4.272152, 28.864351], [1.364914, 4.272142, 36.910757], [1.364886, 4.272132, 44.957163], [4.316511, 4.273236, 28.863569], [4.316483, 4.273226, 36.909975], [4.316455, 4.273216, 44.956381], [5.68289, 5.683647, 22.784013], [5.682862, 5.683637, 30.830419], [5.682834, 5.683627, 38.876825], [5.682806, 5.683617, 46.923231], [2.841888, 2.842807, 30.921544], [2.84186, 2.842797, 38.96795], [2.841832, 2.842787, 47.014356], [5.683303, 0.000374, 24.841199], [5.683275, 0.000364, 32.887605], [5.683247, 0.000354, 40.934011], [2.841303, 2.842374, 24.841199], [2.841275, 2.842364, 32.887605], [2.841247, 2.842354, 40.934011], [2.842, 2.842, -0.0], [5.683289, 0.000369, 28.864402], [5.683261, 0.000359, 36.910808], [5.683233, 0.000349, 44.957214], [2.841289, 2.842369, 28.864402], [2.841261, 2.842359, 36.910808], [2.841233, 2.842349, 44.957214], [2.841444, 5.683646, 26.852606], [2.841416, 5.683636, 34.899012], [2.841388, 5.683626, 42.945418], [5.68337, 2.84215, 26.852559], [5.683342, 2.84214, 34.898965], [5.683314, 2.84213, 42.945371], [2.841162, 0.001102, 22.829792], [2.841134, 0.001092, 30.876198], [2.841106, 0.001082, 38.922604], [2.841078, 0.001072, 46.96901], [5.683208, 2.842589, 30.876245], [5.68318, 2.842579, 38.922651], [5.683152, 2.842569, 46.969057]]}, "structure_after_relaxing_A": {"symbols": ["O", "O", "O", "O", "O", "O", "O", "O", "O", "O", "O", "O", "O", "O", "O", "O", "O", "O", "O", "O", "O", "O", "O", "O", "O", "O", "O", "O", "O", "O", "O", "O", "O", "Hf", "Hf", "Hf", "Hf", "Hf", "Hf", "Hf", "Hf", "Ti", "Ti", "Ti", "Ba", "Ba", "Ba", "Sr", "Sr", "Sr", "Ba", "Ba", "Sr", "Sr", "Sr", "O", "O", "O", "O", "O", "O", "O", "O", "O", "O", "O", "O", "O", "O", "O", "O", "O", "O", "O", "O", "O", "O", "O", "O", "O", "O", "O", "O", "O", "O", "O", "O", "O", "O", "O", "O", "O", "O", "O", "Sn", "Sn", "Sn", "Ti", "Ti", "Ti", "Ti", "Ti", "Ti", "Ti", "Sn", "Sn", "Sn", "Ba", "Ba", "Ba", "Sr", "Sr", "Sr", "Ba", "Ba", "Ba", "Ba", "Sr", "Sr", "Sr"], "cell": [[5.684, 0.0, 0.0], [0.0, 5.684, 0.0], [-0.000781, 0.000344, 48.980418]], "positions": [[1.403837, 1.516398, 0.065685], [1.123294, 1.720742, 8.302944], [1.122467, 1.721173, 16.608893], [3.997675, 1.158239, 8.302189], [3.996521, 1.157365, 16.607131], [1.46764, 4.243306, 49.045936], [1.685824, 4.526035, 8.301154], [1.686262, 4.526891, 16.606437], [4.560204, 3.963532, 8.3004], [4.560196, 3.963245, 16.606711], [5.679745, 5.692693, 2.091302], [5.683329, 5.682649, 10.387012], [5.68312, 5.683029, 18.696517], [2.83803, 2.843885, 2.089157], [2.842317, 2.843154, 10.435525], [2.84182, 2.842493, 18.744952], [1.500883, 1.424498, 4.138243], [1.512374, 1.408868, 12.451452], [1.497575, 1.425568, 20.760238], [4.300221, 1.544466, 4.135788], [4.318727, 1.555009, 12.452009], [4.297094, 1.536521, 20.765445], [1.379749, 4.144807, 4.133851], [1.36452, 4.129403, 12.453007], [1.385386, 4.147179, 20.765704], [4.178219, 4.265292, 4.139364], [4.170873, 4.275543, 12.453563], [4.18502, 4.258204, 20.761142], [-0.000453, 0.003331, 6.212246], [-8.2e-05, 0.001762, 14.518004], [2.840316, 2.842818, 6.157496], [2.840931, 2.841257, 14.46949], [2.841064, 2.841832, 22.800658], [-0.00047, -0.000442, 0.024994], [5.683749, 0.000137, 8.301672], [5.683436, 0.000153, 16.606503], [2.841749, 2.842137, 8.301672], [2.841376, 2.842084, 16.607304], [5.683247, -0.000796, 4.143476], [5.683624, 0.000206, 12.452508], [5.68325, -6e-06, 20.75967], [2.842201, 2.840762, 4.145126], [2.841624, 2.842206, 12.452508], [2.841244, 2.842071, 20.757886], [2.841558, -0.000524, 2.088086], [2.84155, 0.000302, 10.440093], [2.841206, 0.000123, 18.753381], [5.688295, 2.838636, 2.074029], [5.683527, 2.84263, 10.439227], [5.683044, 2.842317, 18.75738], [2.840923, 5.684, 6.152215], [2.841697, 0.000109, 14.464923], [-1e-06, 2.841388, 6.149974], [5.68372, 2.841782, 14.465788], [5.683163, 2.842022, 22.828412], [1.422032, 1.487287, 24.813118], [1.430261, 1.47546, 32.886804], [1.428448, 1.478874, 40.940911], [4.241509, 1.468892, 24.812039], [4.253569, 1.47678, 32.887584], [4.250392, 1.475486, 40.942076], [4.205449, 1.451613, 49.046282], [1.440968, 4.215252, 24.811996], [1.428981, 4.207949, 32.887627], [1.431995, 4.211068, 40.940346], [4.260432, 4.196851, 24.813132], [4.252289, 4.209268, 32.888406], [4.253878, 4.207602, 40.941055], [4.270083, 4.180457, 0.062904], [-0.000599, 0.000274, 26.888014], [-0.000312, 0.001092, 34.944792], [-0.000389, -0.000523, 42.996971], [2.841166, 2.842021, 26.79066], [2.840661, 2.841921, 34.853667], [2.840822, 2.845116, 42.919436], [1.36562, 1.409151, 28.857441], [1.366039, 1.411493, 36.911642], [1.373065, 1.404374, 44.97752], [4.31936, 1.41163, 28.857261], [4.317608, 1.412576, 36.91086], [4.327672, 1.425034, 44.976314], [1.363195, 4.272798, 28.857265], [1.364914, 4.272142, 36.910757], [1.353603, 4.267362, 44.98045], [4.316925, 4.275299, 28.856695], [4.316483, 4.273226, 36.909975], [4.307588, 4.287753, 44.980603], [5.683312, 5.684123, 22.809394], [5.682947, 5.68381, 30.827456], [5.682834, 5.683627, 38.876825], [5.680264, 5.698221, 46.938833], [2.841778, 2.84268, 30.914322], [2.84186, 2.842797, 38.96795], [2.835838, 2.846676, 47.052496], [5.683222, 9.5e-05, 24.844997], [5.683275, 0.000364, 32.887605], [5.683177, 0.000965, 40.938135], [2.84114, 2.842036, 24.785081], [2.841275, 2.842364, 32.887605], [2.841145, 2.843575, 40.944487], [2.842027, 2.841196, 0.099357], [5.683229, 0.000164, 28.865255], [5.683261, 0.000359, 36.910808], [5.682839, 0.002474, 44.965419], [2.841287, 2.842236, 28.847873], [2.841261, 2.842359, 36.910808], [2.841232, 2.845187, 44.99165], [2.841236, 5.684184, 26.838207], [2.841416, 5.683636, 34.899012], [2.840973, 5.687352, 42.958208], [5.683198, 2.842164, 26.844905], [5.683342, 2.84214, 34.898965], [5.682874, 2.844181, 42.954756], [2.841261, -9.5e-05, 22.80984], [2.84126, 0.000331, 30.870552], [2.841106, 0.001082, 38.922604], [2.84095, 0.001122, 46.995375], [5.683252, 2.842297, 30.871276], [5.68318, 2.842579, 38.922651], [5.687105, 2.837951, 46.977941]]}}, "run_times": ["r²SCAN relaxation of a strained layer in the DFT code, 4 runs (20 atoms): 114 to 146 s each on 16 vCPUs (Intel Xeon).", "r²SCAN bands and permittivity of a strained layer in the DFT code, 2 runs (20 atoms): 87 to 112 s each on 16 vCPUs (AMD EPYC).", "r²SCAN, HSE06, dielectric-dependent hybrid and spin–orbit levels of a strained layer in the DFT code, 2 runs (20 atoms): 331 to 436 s each on 16 vCPUs (Intel Xeon).", "r²SCAN relaxation of the superlattice (120 atoms): 494 s on 16 vCPUs (Intel Xeon)."]}